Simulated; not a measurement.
{"material": "amorphous SiO₂/largely crystalline HfO₂ with an oxide layer of 75% Li and 25% Al", "family": "dipole layers between amorphous silica and largely crystalline hafnia", "design": {"dopant": "Al", "codopant": "Li", "share": 75}, "added_cations_1e14_per_cm2": {"Al": 1.81, "Li": 5.44}, "method": "Learned potentials made this structure. NEP89 quenched the two films, and PET-MAD relaxed them, and then, with every mass set to 25 u, melted the middle of the stack at 5000 K, held it at 3200 K for 4.5 ps, cooled it to 1400 K in 9 ps and then to 100 K, and relaxed it. r²SCAN at 500 eV (PAW, Γ point, dipole correction) then relaxed it for up to 12 steps, towards 0.12 eV/Å. Atoms tagged 0 stayed where the potentials put them, and those tagged 2 moved as one body. The undoped stacks' and crystalline oxides' values were calculated beforehand in the DFT code, with the same PAW files. A threshold shift is the vacuum step of a blank, which is the same stack with a layer of HfO₂, less this stack's.", "check_against_measurements": "This method missed its check: for six elements, differences between mean shifts were 0.32 V off, where 0.25 was allowed and predicting no change gives 0.44. That supports a large change's direction, and not its size. The other quantities are unchecked. Measured with Al alone, in other stacks: +40 mV for each 10¹⁴/cm² (Suarez-Segovia et al., IEEE Electron Device Letters), and +0.12 V for 0.56 nm of its oxide (Zheng et al., IEEE Transactions on Electron Devices, 2022). No measured shift was compared for Li.", "limits": "There is no silicon channel, gate metal or fixed charge, and the layer was put at the interface by hand. The potentials have no explicit long-range electrostatics. PET-MAD's energies favour large dipoles more than r²SCAN's do, so it probably exaggerates differences between layers. The slab's free faces can set its gap. The melt's height is fixed by an assumed volume for each oxide, which the added thickness mostly repeats.", "note": "This is one small glass. Its step scatters from glass to glass by 0.6 to 1.2 V, depending on the layer, so only the mean of many is a prediction. A state's shares are as the DFT code divides it among the atoms, and another division would give other shares.", "zero_of_the_shifts": "The blank only adds HfO₂ to HfO₂, which should shift nothing, yet its vacuum step lies 0.26 ± 0.05 V from that of the stack with no layer, for an unknown cause. So the zero of these shifts is unsure by about that much, and those from the blank were mostly more negative than the measured ones.", "threshold_shift_of_all_cells_V": {"mean": -0.633, "standard_error": 0.081, "cells": 126, "mean_from_the_stack_with_no_layer": -0.372}, "r2SCAN": {"vacuum_step_hafnia_less_silica_eV": -0.031, "slab_gap_eV": 4.221, "highest_filled_state_shares": {"O": 0.95, "Si": 0.0, "Hf": 0.04, "Li": 0.0, "Al": 0.0}, "lowest_empty_state_shares": {"O": 0.63, "Si": 0.17, "Hf": 0.14, "Li": 0.05, "Al": 0.01}, "threshold_shift_V": -1.114, "largest_force_left_eV_per_angstrom": 0.081, "dopants": {"Al": {"effective_coordination_number": 3.92, "oxygen_bond_angstrom": 1.764, "share_of_its_oxygens_on_Si": 0.75, "share_of_its_oxygens_on_Hf": 0.38}, "Li": {"effective_coordination_number": 2.98, "oxygen_bond_angstrom": 1.957, "share_of_its_oxygens_on_Si": 0.76, "share_of_its_oxygens_on_Hf": 0.41}}, "Si_O_Si_bridges": 39, "oxygens_on_one_Si": 18, "O_O_bonds": 0}, "structure_from_the_learned_potentials": {"cell_angstrom": [10.5, 10.5, 27.0], "elements": "O O O O O O O O O Si O O Si Si O Si Si Si O O O O O O O Si O O O O O Si O O O O O O O O O O Si Si Si O Si O O O Si O O O Si Si O O Si Si Si O Si O Si Si O O Si O Si Si O Hf O O Hf Hf Hf O O Hf Hf O O O O Hf O O O O Hf Hf Hf Hf Hf O O O O Hf Hf O O O Hf O Hf O O O Hf Hf O O Hf O O Hf O Hf O O O Hf Hf O O O O O O Hf O O O O O O O O O O Li Li Li Al O O O O O Al Li Li O Li", "tags": "01101110110101000101001000100111001000011100110111111101000100000100111121112212122111121122111111222112222212221121222222121221111122122212111111111111111111", "positions_angstrom": [[2.528, 2.356, 7.55], [5.638, 8.77, 10.243], [9.398, 1.017, 10.074], [9.384, 2.866, 5.277], [3.746, 0.9, 18.389], [0.619, 4.625, 11.11], [9.298, 9.079, 10.788], [5.701, 1.542, 7.935], [4.579, 1.635, 10.38], [1.794, 8.242, 9.614], [9.777, 0.232, 5.546], [1.109, 7.166, 10.581], [1.121, 2.605, 8.324], [8.104, 1.573, 10.939], [4.651, 5.591, 5.007], [5.046, 5.304, 8.161], [5.757, 1.38, 6.322], [9.837, 10.006, 9.574], [10.267, 6.33, 7.362], [7.466, 4.764, 13.733], [6.161, 8.542, 7.664], [0.676, 4.146, 8.167], [2.005, 8.523, 14.615], [8.3, 8.687, 5.995], [2.06, 7.514, 8.148], [2.782, 2.344, 5.931], [4.664, 9.588, 12.333], [6.246, 7.569, 5.221], [6.214, 5.723, 7.129], [7.447, 0.326, 11.731], [0.97, 9.69, 9.52], [0.41, 6.14, 11.648], [2.756, 3.814, 5.243], [6.211, 10.37, 5.848], [7.097, 2.188, 9.852], [10.495, 1.789, 7.482], [9.468, 9.701, 8.001], [2.093, 6.323, 5.838], [4.251, 1.66, 5.709], [4.205, 6.958, 11.854], [1.398, 2.288, 9.898], [7.563, 7.196, 9.528], [6.706, 8.83, 6.167], [8.045, 3.649, 5.863], [4.356, 8.38, 11.274], [5.304, 3.102, 14.745], [3.29, 5.213, 5.826], [5.592, 8.177, 17.595], [2.946, 3.601, 11.581], [4.965, 6.608, 9.095], [3.036, 9.117, 15.721], [5.337, 3.965, 9.049], [5.604, 3.46, 12.153], [9.292, 6.552, 11.619], [1.117, 7.121, 6.876], [7.082, 4.044, 12.318], [1.428, 1.684, 5.282], [7.371, 4.934, 5.035], [9.78, 4.975, 8.128], [1.381, 3.212, 11.359], [6.162, 5.963, 5.524], [6.855, 2.518, 5.886], [9.676, 9.382, 6.43], [8.59, 4.231, 7.303], [10.389, 1.69, 5.85], [6.119, 7.772, 9.077], [3.717, 4.89, 7.356], [0.492, 8.458, 6.185], [8.237, 6.077, 10.48], [9.135, 5.15, 9.548], [5.602, 2.381, 9.307], [8.267, 0.734, 14.752], [3.686, 9.235, 21.993], [8.532, 9.175, 12.636], [6.214, 5.843, 15.778], [4.62, 9.107, 15.168], [1.937, 2.834, 21.563], [1.937, 8.083, 21.56], [1.875, 6.75, 17.784], [7.188, 6.794, 21.929], [3.608, 5.74, 18.321], [3.686, 5.419, 20.462], [5.437, 8.082, 21.561], [6.869, 8.026, 13.237], [2.914, 8.297, 17.092], [0.15, 2.544, 17.317], [7.06, 0.27, 18.341], [0.19, 0.169, 20.462], [0.17, 5.569, 18.343], [3.125, 8.898, 10.275], [0.184, 3.985, 21.986], [5.435, 9.549, 20.173], [1.885, 1.326, 17.7], [6.792, 3.793, 15.705], [5.474, 6.21, 17.701], [6.559, 9.596, 16.729], [7.751, 6.723, 14.715], [5.421, 0.886, 16.331], [0.188, 6.795, 21.929], [3.688, 1.545, 21.935], [1.937, 4.298, 20.171], [5.597, 2.001, 17.996], [3.912, 1.793, 15.211], [8.939, 9.553, 20.169], [1.939, 1.572, 19.981], [8.94, 6.824, 19.975], [8.937, 2.832, 21.556], [0.188, 9.236, 21.987], [9.112, 1.46, 17.825], [7.184, 3.983, 21.982], [5.433, 1.57, 19.975], [7.188, 1.543, 21.926], [9.091, 6.676, 17.65], [0.634, 7.127, 14.931], [5.437, 6.821, 19.978], [9.118, 5.716, 15.841], [5.435, 2.833, 21.556], [8.936, 4.302, 20.168], [8.942, 1.573, 19.973], [0.186, 5.418, 20.461], [1.939, 6.82, 19.978], [7.187, 0.167, 20.46], [2.643, 2.703, 16.399], [3.687, 3.986, 21.989], [2.571, 0.185, 15.961], [7.186, 5.418, 20.461], [3.687, 0.168, 20.466], [6.948, 10.25, 14.422], [5.36, 3.835, 17.299], [8.123, 2.326, 14.702], [0.912, 6.244, 13.144], [0.233, 0.23, 18.353], [1.94, 9.547, 20.169], [8.938, 8.085, 21.557], [8.579, 0.224, 16.263], [3.686, 6.794, 21.933], [0.187, 1.544, 21.933], [5.434, 4.3, 20.166], [0.141, 7.772, 16.944], [7.187, 9.234, 21.986], [1.663, 5.814, 16.028], [9.373, 7.899, 13.996], [7.31, 5.721, 18.33], [7.835, 7.984, 16.334], [1.049, 0.842, 13.466], [5.735, 0.035, 11.003], [4.125, 5.193, 11.763], [5.612, 9.221, 13.732], [9.403, 0.22, 13.667], [7.095, 5.222, 11.189], [7.543, 2.686, 17.354], [3.537, 1.478, 13.29], [8.265, 2.896, 11.94], [4.196, 2.447, 11.999], [2.657, 0.52, 9.986], [0.898, 4.152, 16.729], [0.693, 2.338, 12.487], [9.547, 2.767, 13.352]]}, "structure_after_r2SCAN": {"cell_angstrom": [10.5, 10.5, 27.0], "elements": "O O O O O O O O O Si O O Si Si O Si Si Si O O O O O O O Si O O O O O Si O O O O O O O O O O Si Si Si O Si O O O Si O O O Si Si O O Si Si Si O Si O Si Si O O Si O Si Si O Hf O O Hf Hf Hf O O Hf Hf O O O O Hf O O O O Hf Hf Hf Hf Hf O O O O Hf Hf O O O Hf O Hf O O O Hf Hf O O Hf O O Hf O Hf O O O Hf Hf O O O O O O Hf O O O O O O O O O O Li Li Li Al O O O O O Al Li Li O Li", "tags": "01101110110101000101001000100111001000011100110111111101000100000100111121112212122111121122111111222112222212221121222222121221111122122212111111111111111111", "positions_angstrom": [[2.528, 2.356, 7.55], [5.718, 8.795, 10.223], [9.518, 1.087, 10.006], [9.384, 2.866, 5.277], [4.076, 1.054, 18.287], [0.795, 4.714, 11.019], [9.4, 9.136, 10.748], [5.701, 1.542, 7.935], [4.702, 1.66, 10.369], [1.87, 8.311, 9.593], [9.777, 0.232, 5.546], [1.209, 7.277, 10.606], [1.121, 2.605, 8.324], [8.22, 1.666, 10.852], [4.651, 5.591, 5.007], [5.046, 5.304, 8.161], [5.757, 1.38, 6.322], [9.922, 10.056, 9.538], [10.267, 6.33, 7.362], [7.676, 4.879, 13.67], [6.161, 8.542, 7.664], [0.676, 4.146, 8.167], [2.229, 8.642, 14.562], [8.3, 8.687, 5.995], [2.06, 7.514, 8.148], [2.782, 2.344, 5.931], [4.799, 9.694, 12.292], [6.246, 7.569, 5.221], [6.214, 5.723, 7.129], [7.543, 0.432, 11.636], [1.051, 9.75, 9.431], [0.534, 6.197, 11.628], [2.756, 3.814, 5.243], [6.211, 10.37, 5.848], [7.227, 2.271, 9.741], [10.495, 1.789, 7.482], [9.468, 9.701, 8.001], [2.093, 6.323, 5.838], [4.251, 1.66, 5.709], [4.256, 7.074, 11.882], [1.504, 2.34, 9.882], [7.637, 7.222, 9.483], [6.706, 8.83, 6.167], [8.045, 3.649, 5.863], [4.432, 8.477, 11.265], [5.46, 3.329, 14.65], [3.29, 5.213, 5.826], [5.877, 8.34, 17.508], [3.141, 3.688, 11.494], [5.002, 6.611, 9.098], [3.257, 9.26, 15.654], [5.373, 3.975, 9.026], [5.832, 3.428, 12.112], [9.413, 6.576, 11.58], [1.117, 7.121, 6.876], [7.264, 4.109, 12.289], [1.428, 1.684, 5.282], [7.371, 4.934, 5.035], [9.78, 4.975, 8.128], [1.566, 3.313, 11.302], [6.162, 5.963, 5.524], [6.855, 2.518, 5.886], [9.676, 9.382, 6.43], [8.59, 4.231, 7.303], [10.389, 1.69, 5.85], [6.168, 7.766, 9.078], [3.717, 4.89, 7.356], [0.492, 8.458, 6.185], [8.318, 6.132, 10.47], [9.162, 5.138, 9.554], [5.698, 2.413, 9.288], [8.459, 0.889, 14.663], [4.023, 9.404, 21.916], [8.698, 9.334, 12.615], [6.536, 5.98, 15.738], [4.836, 9.259, 15.104], [2.274, 3.003, 21.485], [2.275, 8.252, 21.483], [2.194, 6.883, 17.708], [7.526, 6.963, 21.852], [3.937, 5.902, 18.239], [4.023, 5.588, 20.385], [5.774, 8.251, 21.484], [7.058, 8.14, 13.188], [3.18, 8.474, 17.045], [0.474, 2.707, 17.218], [7.382, 0.413, 18.255], [0.528, 0.338, 20.385], [0.483, 5.755, 18.279], [3.215, 8.984, 10.227], [0.522, 4.154, 21.909], [5.773, 9.718, 20.096], [2.185, 1.465, 17.644], [6.999, 3.922, 15.625], [5.802, 6.387, 17.655], [6.857, 9.745, 16.653], [8.028, 6.864, 14.64], [5.752, 1.052, 16.229], [0.525, 6.964, 21.852], [4.026, 1.714, 21.858], [2.275, 4.467, 20.094], [5.932, 2.127, 17.932], [4.207, 1.938, 15.178], [9.277, 9.722, 20.092], [2.277, 1.741, 19.904], [9.278, 6.993, 19.898], [9.274, 3.001, 21.478], [0.525, 9.406, 21.91], [9.436, 1.64, 17.732], [7.522, 4.152, 21.905], [5.771, 1.739, 19.898], [7.526, 1.712, 21.849], [9.422, 6.825, 17.58], [0.853, 7.231, 14.887], [5.774, 6.99, 19.9], [9.503, 5.962, 15.696], [5.773, 3.002, 21.479], [9.274, 4.471, 20.09], [9.28, 1.742, 19.896], [0.524, 5.587, 20.383], [2.277, 6.989, 19.9], [7.525, 0.336, 20.383], [2.934, 2.856, 16.326], [4.024, 4.155, 21.911], [2.814, 0.336, 15.882], [7.524, 5.588, 20.383], [4.024, 0.337, 20.389], [7.176, 10.352, 14.337], [5.636, 3.938, 17.232], [8.244, 2.467, 14.581], [1.053, 6.26, 13.118], [0.547, 0.391, 18.267], [2.277, 9.716, 20.092], [9.276, 8.254, 21.48], [8.863, 0.409, 16.153], [4.024, 6.962, 21.855], [0.525, 1.713, 21.855], [5.772, 4.469, 20.089], [0.454, 7.934, 16.877], [7.525, 9.404, 21.909], [1.995, 5.967, 15.942], [9.622, 8.08, 13.886], [7.644, 5.873, 18.252], [8.122, 8.141, 16.24], [1.792, 1.109, 13.399], [5.862, 0.082, 10.94], [4.16, 5.319, 11.91], [5.802, 9.328, 13.667], [9.548, 0.438, 13.525], [7.16, 5.311, 11.186], [7.862, 2.842, 17.252], [3.706, 1.588, 13.269], [8.454, 2.993, 11.831], [4.371, 2.527, 11.962], [2.858, 0.62, 9.895], [1.504, 4.144, 16.414], [0.952, 2.444, 12.47], [9.766, 2.646, 13.218]]}, "run_times": ["melt and quench of 2 cells with the learned potential PET-MAD, 64 runs (158 atoms): 1,994 to 8,509 s each on 4 vCPUs (AMD EPYC, Intel Xeon).", "r²SCAN relaxation, 126 runs (158 atoms): 89 to 1,089 s each on 16 vCPUs (AMD EPYC, Intel Xeon).", "HSE06 single point, 4 runs (158 atoms): 384 to 628 s each on 16 vCPUs (AMD EPYC, Intel Xeon)."]}